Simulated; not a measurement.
{"subject": "Segregation of F to the coincidence interface of Ir(111) with Ti(0001)", "series": ["Guests at the coincidence interface of Ir(111) with Ti(0001), in which the guest changes", "F at the interfaces of Ir (fcc), in which the other material or the faces that meet changes"], "method": "Plane-wave PAW r²SCAN, at a cutoff of 570 eV, with no spin–orbit coupling, zero-point energy or entropy. The periodic cell has 148 sites and one guest for every 1.02 nm² of the interface, 10.9 Å from its images. Its size is fixed, and its second interface, whose atoms are held, is 13.3 Å away across the Ir. The learned potential PET-MAD proposed forms at the interface from 72 starts. r²SCAN relaxed 6 of those forms, mostly the likeliest to be lowest. The perfect crystal, in a cell of 108 sites, was searched likewise. The starts had the guest both on sites and in holes, and an atom that it replaces goes to the perfect crystal. A guest beside a vacancy wasn't tried, and a large one may lie lower there. Nor was it tried on the sites of the Ti or inside that, where it may lie lower. Relaxations ran to 0.015 eV/Å, looser than the program's default, on 4 k-points with a Gaussian smearing of 0.25 eV. Each energy is a single point on 25 k-points, at a smearing of 0.15 eV, with a search for lower electronic states, extrapolated to no smearing. In those the program solves a few k-points and interpolates to the rest, which isn't its default, and the search's trials take a coarser mesh. The other cells' meshes are about as dense. The other methods are such single points on r²SCAN's lowest structures, scaled to their own volume of Ir: PBEsol (510 eV, lengths × 0.9959) and RPBE (510 eV, lengths × 1.011). Neighbours are an element's atoms up to 1.25 times as far as its nearest. A Bader charge is left out where the program warned that the basins are ill-defined. A segregation energy is a form's energy less that of the guest's lowest form in the perfect crystal, so a negative one means that the interface binds it. Whether the guest would dissolve or precipitate isn't tested.", "known_errors": "In our tests on 6 cases at interfaces, twice the area moved the lowest segregation energy by 0.04 eV on average (8% of the mean size, and at most 0.11 eV), and the change in the work of separation by 0.07 eV on average (8% of the mean size, and at most 0.18 eV). Harder searches on other potentials found a form over 0.05 eV lower, in the bulk or at the interface, in none of 20 random cases, and on the faces in 4 of 20. None of those tests had a compound wire or SiO2. ", "lab_check": "Too few measurements could be compared to pass or fail our segregation energies at interfaces. Against the only one, a loosely measured enthalpy at Al's interface with Al₂O₃, r²SCAN bound the guest too weakly, by 57% of the measured size.", "clean_interface": {"method": "r²SCAN", "surface_cells_of_wire_and_partner": [16, 13], "angle_between_their_shortest_lattice_vectors_deg": 13.9, "wire_strain_percent": 0, "partner_principal_strains_percent": [2.7, 2.7], "wire_thickness_A": 13.3, "partner_thickness_A": 9.0, "wire_atoms_in_a_full_layer": 16, "wire_atoms_added_at_the_interface": 0, "wires_outer_layers": [{"atoms": 16, "spacing_from_the_partners_first_layer_A": 2.14}], "pairs_across_the_interface": {"Ir-Ti": {"shortest_A": 2.37, "within_3.61_A": {"pairs_per_nm2": 46.9, "mean_A": 2.82}}}, "work_of_separation_J_m2": 5.67, "work_of_parting_one_layer_within_the_wire_J_m2": 3.47, "found_by": "learned potentials' searches over translations and the number of the wire's atoms, with the lowest forms relaxed in r²SCAN. The orientation and termination were chosen, and the interface was kept sharp."}, "doubts": ["Some of these results are doubtful; see the notes after them."], "in_the_perfect_crystal": [{"form": "in place of Ir", "r²SCAN": {"site_without_the_guest": {"neighbours": "12 Ir at a mean 2.72 Å", "Voronoi_volume_A3": 14.2}, "guest_off_that_site_A": 0.55, "guest_to_neighbours_A": {"Ir": [2.35, 2.35, 2.35, 2.79, 2.79, 2.79, 2.79, 2.79, 2.79]}, "guest_Voronoi_volume_A3": 14.2, "largest_move_of_the_host_A": 0.06, "guest_Bader_charge_e": -0.66, "guest_Hirshfeld_moment_muB": 0.0}, "PBEsol": {"guest_Hirshfeld_moment_muB": 0.0}, "RPBE": {"guest_Hirshfeld_moment_muB": 0.0}}], "at_the_interface": [{"form": "interstitial, 1.4 Å from the plane, towards the Ti", "such_places_per_nm2": 0.98, "r²SCAN": {"nearest_site_of_the_clean_cell_A": 1.88, "guest_to_neighbours_A": {"Ti": [2.01, 2.03, 2.03, 2.03]}, "guest_Voronoi_volume_A3": 12.2, "largest_move_of_the_host_A": 0.16, "guest_Hirshfeld_moment_muB": 0.0, "segregation_energy_eV": -5.63}, "PBEsol": {"guest_Hirshfeld_moment_muB": 0.0}, "RPBE": {"guest_Hirshfeld_moment_muB": 0.0}}, {"form": "interstitial, 1.4 Å from the plane, towards the Ti", "such_places_per_nm2": 2.93, "r²SCAN": {"nearest_site_of_the_clean_cell_A": 1.59, "guest_to_neighbours_A": {"Ti": [2.0, 2.01, 2.02, 2.03]}, "guest_Voronoi_volume_A3": 12.0, "largest_move_of_the_host_A": 0.43, "guest_Hirshfeld_moment_muB": 0.0, "segregation_energy_eV": -5.38}}, {"form": "interstitial, 1.4 Å from the plane, towards the Ti", "such_places_per_nm2": 2.93, "r²SCAN": {"nearest_site_of_the_clean_cell_A": 1.29, "guest_to_neighbours_A": {"Ti": [2.0, 2.02, 2.03, 2.06]}, "guest_Voronoi_volume_A3": 12.3, "largest_move_of_the_host_A": 0.83, "guest_Hirshfeld_moment_muB": 0.01, "segregation_energy_eV": -5.17}}, {"form": "interstitial, 1.6 Å from the plane, towards the Ti", "such_places_per_nm2": 2.93, "r²SCAN": {"nearest_site_of_the_clean_cell_A": 1.56, "guest_to_neighbours_A": {"Ti": [1.99, 2.01, 2.02, 2.13]}, "guest_Voronoi_volume_A3": 12.1, "largest_move_of_the_host_A": 0.44, "guest_Hirshfeld_moment_muB": 0.0, "segregation_energy_eV": -5.05}}], "lowest_form": {"segregation_energy_eV": {"r²SCAN": -5.63, "PBEsol": -5.64, "RPBE": -5.15}, "agreement": "The methods agree on the sign. In r²SCAN, PBEsol and RPBE the interface binds the guest. They span 0.49 eV, or 9% of the largest."}, "cohesion": {"method": "The cell is parted between its two materials by 13 Å of vacuum, with a dipole correction, and relaxed. The change in the work of separation is the guest's energy on the faces less that in its lowest form at the interface (Rice and Wang's measure), so a positive one strengthens it and a negative one embrittles it. This is ideal brittle parting, with no plasticity, and it matters only as far as the guest gathers there. r²SCAN relaxed 3 of the potential's forms on the faces. The two materials stay joined at the cell's second interface.", "lab_check": "This sort missed its lab check, of the sign of a guest's effect on adhesion. With the guest in the lowest form that counted on either face, r²SCAN (in some cases r²SCAN+rVV10) had the right sign in 12 of 13 cases where it lowers a measured adhesion, and in 6 of 11 where it raises one (3 of 11 before we found values on oxides' faces unsound, and stopped counting them). With the guest kept on the wire's face those were 9 of 13 and 9 of 11. Most of the measurements are loose, and a bare face can be far more reactive than a real one.", "doubts": ["Some of these results are doubtful; see the notes after them."], "with_the_guest_on_the_face_of_the_wire": {"form": "added, 2.0 Å beyond the outermost plane of the face of Ir", "r²SCAN": {"guest_to_neighbours_A": {"Ir": [1.94]}, "largest_move_of_the_host_A": 0.07, "guest_Bader_charge_e": -0.6, "guest_Hirshfeld_moment_muB": 0.0, "change_in_work_function_eV": 0.35, "segregation_energy_eV": -4.33}, "PBEsol": {"guest_Hirshfeld_moment_muB": 0.0}, "RPBE": {"guest_Hirshfeld_moment_muB": 0.0}, "change_in_work_of_separation_eV_per_guest": {"r²SCAN": 1.29, "PBEsol": 1.17, "RPBE": 0.82}, "at_this_coverage": {"r²SCAN": {"J_m2": 0.2, "percent_of_the_clean_work": 3.6}}, "agreement": "The methods agree on the sign. In r²SCAN, PBEsol and RPBE it raises the work of this parting, which isn't the easiest. They span 0.47 eV, or 36% of the largest."}, "with_the_guest_on_the_face_of_the_other_material": {"form": "added, 1.2 Å beyond the outermost plane of the face of Ti", "r²SCAN": {"guest_to_neighbours_A": {"Ti": [2.09, 2.09, 2.09]}, "largest_move_of_the_host_A": 0.13, "guest_Hirshfeld_moment_muB": 0.04, "change_in_work_function_eV": -0.05, "segregation_energy_eV": -7.57}, "PBEsol": {"guest_Hirshfeld_moment_muB": 0.02}, "RPBE": {"guest_Hirshfeld_moment_muB": 0.03}, "change_in_work_of_separation_eV_per_guest": {"r²SCAN": -1.94, "PBEsol": -2.07, "RPBE": -2.16}, "at_this_coverage": {"r²SCAN": {"J_m2": -0.3, "percent_of_the_clean_work": -5.4}}, "agreement": "The methods agree on the sign. In r²SCAN, PBEsol and RPBE it lowers the work of separation of the interface. They span 0.22 eV, or 10% of the largest."}, "notes_on_the_results": {"doubts": ["In r²SCAN, PBEsol and RPBE, on the faces, the cell without the guest is magnetic, and the guest can change its moments.", "The clean Ir parts more easily within itself, so this isn't where the joint would break, and its own atoms may also gain by staying on the other face."]}}, "structure": {"about": "The lowest form at the interface, relaxed in r²SCAN, in Å, from the guest outwards. The interface is normal to z.", "cell": [[10.875, 0.0, 0.0], [-5.437, 9.418, 0.0], [-5.437, 3.139, 22.324]], "atoms": "F 0.00 0.00 0.00; Ti 0.00 0.00 2.01; Ti -0.70 1.87 -0.37; Ti -1.27 -1.54 -0.37; Ti 1.97 -0.34 -0.37; Ir 1.31 -0.83 -2.63; Ir 0.05 1.55 -2.63; Ir -1.38 -0.73 -2.63; Ti 2.43 2.52 -0.32; Ti -3.40 0.84 -0.32; Ti 0.97 -3.36 -0.32; Ti 2.11 -2.17 1.95; Ti 0.82 2.91 1.95; Ti -2.93 -0.74 1.95; Ti 2.99 0.74 1.95; Ti -2.14 2.22 1.95; Ti -0.86 -2.97 1.95; Ir 2.75 1.50 -2.48; Ir -0.08 -3.13 -2.48; Ir -2.68 1.63 -2.48; Ti 1.71 -0.46 4.21; Ti -1.26 -1.25 4.21; Ti -0.47 1.71 4.21; Ti 0.31 4.63 -0.32; Ti -4.16 -2.05 -0.32; Ti 3.85 -2.59 -0.32; Ir 4.00 -0.84 -2.43; Ti 4.74 0.29 -0.33; Ti -2.63 3.96 -0.33; Ti -2.12 -4.26 -0.33; Ir -2.74 -3.05 -2.43; Ir -1.28 3.90 -2.43; Ir -0.01 0.00 -4.82; Ir 2.67 -3.20 -2.45; Ir 1.43 3.92 -2.45; Ir -4.11 -0.71 -2.45; Ti 2.44 2.38 4.23; Ti 0.83 -3.31 4.23; Ti -3.29 0.93 4.23; Ir 2.71 -0.04 -4.78; Ir -1.40 -2.34 -4.78; Ir -1.33 2.37 -4.78; Ir 1.34 -2.40 -4.78; Ir 1.40 2.36 -4.78; Ir -2.75 0.03 -4.78; Ti -4.99 1.47 2.00; Ti 5.04 -1.43 1.93; Ir -5.43 1.60 -2.45; Ir -4.12 3.92 -2.45; Ti 3.76 -2.61 4.26; Ti 0.37 4.57 4.26; Ti -4.15 -1.95 4.26; Ti -5.44 3.14 -0.28; Ti 4.15 -4.33 1.93; Ti -2.56 3.89 4.26; Ti -4.22 4.37 2.00; Ti -0.01 0.00 6.47; Ir 4.08 2.34 -4.75; Ir -0.03 -4.71 -4.74; Ir 4.07 -2.37 -4.74; Ir -4.07 2.37 -4.75; Ir 5.43 -3.14 -2.43; Ir 1.36 0.79 -6.98; Ir -0.01 -1.58 -6.98; Ir -1.37 0.80 -6.98; Ti 2.09 -2.06 6.53; Ti 0.73 2.85 6.53; Ti -2.84 -0.79 6.53; Ir 5.42 -0.01 -4.74; Ir 2.73 -4.71 -4.74; Ti 3.07 0.62 6.52; Ti -1.01 -2.97 6.52; Ti -2.08 2.36 6.52; Ti -6.23 0.27 4.26; Ti -5.44 3.14 4.31; Ir 2.71 -1.59 -6.97; Ir 0.01 3.15 -6.97; Ir -2.74 -1.56 -6.97; Ir 4.07 0.78 -6.97; Ir -1.37 -3.92 -6.97; Ir -2.72 3.14 -6.97; Ir 1.35 -3.94 -6.97; Ir 2.73 3.15 -6.97; Ir -4.10 0.80 -6.97; Ir -6.78 3.90 -2.45; Ti -4.78 1.41 6.52; Ti -7.11 3.58 2.00; Ti 7.11 -3.65 1.93; Ti 5.15 -1.47 6.51; Ti -1.31 5.20 6.51; Ti -3.86 -3.73 6.51; Ir 6.77 -2.34 -4.74; Ir 5.45 -4.70 -4.74; Ir 1.33 -0.76 8.63; Ir -0.02 1.54 8.63; Ir -1.33 -0.78 8.63; Ir 5.42 -1.57 -6.96; Ir 4.08 -3.93 -6.96; Ti -4.28 4.58 6.52; Ir 2.66 1.64 8.67; Ir 0.08 -3.13 8.67; Ir -2.76 1.49 8.67; Ir 1.36 -0.79 -9.17; Ir 0.00 1.58 -9.17; Ir -1.38 -0.78 -9.17; Ir -5.44 3.14 -6.97; Ir 3.99 -0.79 8.63; Ir -2.69 -3.06 8.63; Ir -1.32 3.86 8.63; Ir 2.73 -3.23 8.63; Ir 1.43 3.99 8.63; Ir -4.17 -0.75 8.63; Ir 2.73 1.56 -9.18; Ir -0.02 -3.15 -9.18; Ir -2.72 1.59 -9.18; Ir 2.71 -3.14 -9.18; Ir 4.09 -0.79 -9.18; Ti -7.53 5.26 4.26; Ti -7.27 3.43 6.52; Ir -4.06 3.83 8.75; Ir -5.53 1.60 8.75; Ir 6.79 -3.92 -6.96; Ir 8.15 -4.69 -4.74; Ir 5.43 -3.14 8.61; Ir 1.35 -5.48 -9.19; Ir 5.44 1.57 -9.19; Ir 1.34 0.81 10.92; Ir 0.02 -1.57 10.92; Ir -1.38 0.77 10.92; Ir 5.43 -3.14 -9.18; Ir 2.72 -1.59 10.92; Ir 0.01 3.15 10.92; Ir -2.74 -1.56 10.92; Ir 4.07 -5.48 -9.18; Ir 6.79 -0.78 -9.18; Ir -2.70 3.11 10.95; Ir -4.12 0.77 10.95; Ir -6.73 3.99 8.75; Ir -1.35 5.49 10.92; Ir -5.46 -1.58 10.92; Ir -5.44 3.14 10.98; Ir 8.14 -3.15 -9.18; Ir 6.79 -5.50 -9.18; Ir -4.05 5.47 10.95; Ir -6.85 0.78 10.95; Ir -8.15 3.18 10.95; Ir -6.79 5.54 10.95; Ir 9.51 -5.50 -9.19; Ir -9.52 5.52 10.92"}, "notes_on_the_results": {"doubts": ["Some forms at the interface were set aside, since their host stayed below the clean cell's energy without the guest. So that cell isn't its own lowest form.", "A form at the interface that relaxed about 0.1 eV lower isn't counted, since in it the guest had moved into a grain."]}, "run_times": ["relaxations with the learned potential PET-MAD, which propose the guest's sites, 4 runs (108 to 148 atoms): 100 to 838 s each on 16 vCPUs (AMD EPYC, Intel Xeon).", "r²SCAN relaxation, 5 runs (108 to 109 atoms): 135 to 604 s each on 8 vCPUs (AMD EPYC).", "r²SCAN single point, with a search for lower electronic states, in the DFT code (108 atoms): 302 s on 16 vCPUs (AMD EPYC).", "r²SCAN single point, with a search for lower electronic states, in the DFT code, 8 runs (108 to 149 atoms): 50 to 141 s each on one H100.", "PBEsol stresses of the perfect crystal, for its lattice, in the DFT code (1 atoms): 5 s on 16 vCPUs (AMD EPYC).", "PBEsol single point, with a search for lower electronic states, in the DFT code, 4 runs (108 to 148 atoms): 22 to 65 s each on one H200.", "RPBE stresses of the perfect crystal, for its lattice, in the DFT code (1 atoms): 5 s on 16 vCPUs (AMD EPYC).", "RPBE single point, with a search for lower electronic states, in the DFT code, 3 runs (108 to 148 atoms): 25 to 73 s each on one H200.", "RPBE single point, with a search for lower electronic states, in the DFT code, 5 runs (108 to 149 atoms): 30 to 76 s each on one H100.", "r²SCAN relaxation, 2 runs (148 atoms): 15 to 32 s each on one H200.", "r²SCAN relaxation, 6 runs (148 to 149 atoms): 329 to 1,229 s each on 16 vCPUs (AMD EPYC, Intel Xeon).", "r²SCAN relaxation, 6 runs (148 to 149 atoms): 18 to 42 s each on one H100.", "r²SCAN single point, with a search for lower electronic states, in the DFT code, 2 runs (148 atoms): 78 to 123 s each on one H200.", "PBEsol single point, with a search for lower electronic states, in the DFT code, 4 runs (149 atoms): 51 to 81 s each on one H100.", "r²SCAN relaxation (149 atoms): 1,219 s on 32 vCPUs (Intel Xeon)."]}